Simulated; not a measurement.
{"formula": "CuAsTe", "space_group": "Pnma", "property": "orbital make-up of the electronic states", "method": {"name": "r²SCAN, with Löwdin's projections of the states", "program": "our DFT code", "known_error": "In our tests on 61 crystals, our DFT code and VASP agreed within 0.05 eV on a centre and 1 point on a share nine times in ten, but another choice of orbitals often changes a share by 10 to 60% of itself, and typically moves a centre by 0.1 eV, or by 0.3 for an early metal's d and 0.7 for a metal's p."}, "notes": ["Our DFT code projects the states on free atoms' orbitals, made orthogonal by Löwdin's method, and our own script averages over energy, so counts and shares are approximate.", "A shell's centre is the mean energy of the middle 80% of its filled states, over all its element's atoms, and its marks are the means around their 10% and 90% points. Its count includes its share of the bonds, so a formally empty shell has one too.", "Energies are from the Fermi level, and states are counted down to −12 eV, or −17 for As 4s, As 4p, Te 5s and Te 5p. A shell may have gaps between its marks, so its centre is a mean and needn't be a level. Weight in a distant band can pull a mark far out, and the centre too.", "Densities of states are of both spins, and are converged to about 5%, except beside narrow peaks and in dips. Those at the Fermi level are averaged over about 0.1 eV, so beside a steep edge they take in its tail.", "The rest of the states lies in shells that aren't named, such as most elements' outer s, or in no orbital, as between the atoms. Most metals' empty p shells aren't projected on, so their neighbours' counts and shares take in part of that weight.", "These states are calculated without spin–orbit coupling, which would split Te 5p.", "The remaining notes are on the crystal's structure and ground state.", "r²SCAN puts Cu's and Ag's filled d levels too high, so such a compound's gap is typically 0.6 to 1.1 eV too narrow, and can close."], "structure": {"cell": {"a": 12.345, "b": 4.21, "c": 5.704}, "sites": [["Cu", "4c", 0.1635, 0.25, 0.1125], ["As", "4c", 0.0173, 0.25, 0.3758], ["Te", "4c", 0.3353, 0.25, 0.3639]], "relaxed_in": "r²SCAN", "starting_structure": "a calculated one from the Materials Project"}, "values": {"filled_shells": {"Cu 3d": {"electrons_per_atom": 9.8, "centre_eV": -2.88, "lower_mark_eV": -4.0, "upper_mark_eV": -1.7}, "As 4s": {"electrons_per_atom": 1.8, "centre_eV": -11.55, "lower_mark_eV": -14.0, "upper_mark_eV": -5.5}, "As 4p": {"electrons_per_atom": 3.3, "centre_eV": -4.08, "lower_mark_eV": -8.4, "upper_mark_eV": -1.2}, "Te 5s": {"electrons_per_atom": 1.8, "centre_eV": -11.82, "lower_mark_eV": -13.3, "upper_mark_eV": -7.3}, "Te 5p": {"electrons_per_atom": 4.4, "centre_eV": -3.48, "lower_mark_eV": -5.7, "upper_mark_eV": -1.0}}, "states_at_the_fermi_level_per_eV_per_atom": 0.18, "mean_states_per_eV_per_atom_in_ranges_from_the_fermi_level": {"−1.5 to 0 eV": 0.49, "−0.3 to 0 eV": 0.17, "0 to 0.3 eV": 0.21, "0 to 1.5 eV": 0.28}, "shares_at_the_fermi_level_percent": {"Te 5p": 39, "As 4p": 32, "Cu 3d": 19, "As 4s": 3, "Te 5s": 1, "the rest": 6}, "states_at_the_fermi_level_per_eV_per_atom_of_its_element": {"Cu 3d": 0.1, "As 4s": 0.014, "As 4p": 0.17, "Te 5s": 0.006, "Te 5p": 0.21}}, "ground_state": {"method": "r²SCAN", "program": "our DFT code", "energy_above_hull_meV_per_atom": 0, "magnetic_order": "none"}, "notes_on_the_results": {"notes": ["Within 1.5 eV of the Fermi level the density of states, per eV and atom and averaged over about 0.1 eV, is highest (0.82) at −1.20 eV. Within 1.5 eV of the Fermi level it is lowest (0.095) at +0.65 eV."]}, "run_times": {"this_property": ["Our DFT code, r²SCAN single point with density of states (12 atoms, 162 k-points, 1,152-point k-mesh for the density of states): 45 s on 16 vCPUs (AMD EPYC)."]}}